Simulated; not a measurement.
{"material": "amorphous Si₄₆N₃₃H₂₁ at 2.543 g/cm³", "nominal_atomic_percent": {"H": 21.0, "N": 33.0, "Si": 46.0}, "how_its_cells_were_made": "Learned potentials (NEPs) cooled 6 melts of about 117 atoms (starting temperature 3400 to 4000 K) at 7.5 to 31 K/ps, at the stated density. Of several coolings of each, the amorphous one of lowest energy was annealed by the learned potential PET-MAD. The amorphous ones were 5 from NEP89 and 1 from the NEP fitted to PBEsol. VASP, in r²SCAN+rVV10 without spin, then relaxed each glass's atoms at 0 K. Springs hindered gas molecules from forming while it was hot. The density is an input. So fast a quench leaves far more dangling bonds than a real film has, and the composition may really crystallise or unmix.", "cell": "Number 3 of 6. One cell's values scatter about the glass's.", "atoms_in_the_cell": {"H": 24, "N": 38, "Si": 53}, "structure": {"method": "A learned potential's quench, last relaxed in r²SCAN+rVV10 by our DFT code.", "cubic_cell_side_angstrom": 11.012, "positions_angstrom": {"H": [[7.33, 8.3, 9.94], [6.22, 0.38, 9.53], [7.02, 2.7, 9.74], [8.88, 4.54, 9.2], [10.34, 5.4, 7.34], [3.35, 0.7, 0.19], [5.29, 2.22, 0.45], [7.66, 1.96, 0.19], [3.39, 6.88, 7.17], [8.05, 10.47, 9.78], [2.21, 7.54, 5.84], [2.45, 3.51, 7.64], [7.16, 5.9, 10.07], [7.82, 10.76, 5.86], [10.86, 7.83, 1.93], [7.1, 6.51, 0.81], [0.47, 4.45, 1.26], [6.54, 0.33, 1.0], [9.8, 9.1, 8.9], [8.3, 10.19, 0.78], [0.97, 3.99, 6.27], [9.95, 7.58, 10.54], [8.6, 7.02, 8.23], [9.56, 0.45, 8.23]], "N": [[5.09, 10.13, 2.71], [2.75, 4.03, 2.23], [8.91, 1.68, 4.87], [10.6, 5.72, 3.36], [0.5, 0.9, 3.75], [2.27, 3.75, 10.32], [7.48, 5.5, 3.17], [7.85, 10.68, 3.17], [5.14, 3.89, 3.52], [6.55, 1.67, 7.32], [4.57, 2.78, 8.87], [5.2, 5.58, 5.88], [1.96, 10.3, 1.81], [6.03, 1.21, 4.5], [7.46, 2.63, 2.74], [10.27, 9.92, 2.42], [4.43, 2.96, 6.01], [6.64, 4.52, 7.97], [5.76, 7.14, 8.25], [8.68, 4.29, 0.84], [10.39, 10.99, 10.71], [0.97, 9.19, 4.45], [7.83, 6.41, 5.85], [3.75, 1.49, 2.72], [9.86, 10.25, 5.21], [4.72, 3.05, 0.65], [0.13, 1.56, 6.52], [4.58, 5.3, 9.94], [8.84, 7.94, 3.68], [7.17, 3.7, 5.35], [9.66, 1.56, 1.62], [1.09, 1.42, 9.19], [2.88, 1.01, 7.33], [10.67, 3.07, 10.33], [0.86, 10.05, 7.38], [10.35, 7.82, 6.49], [1.26, 1.91, 1.19], [6.08, 7.83, 3.92]], "Si": [[9.13, 9.63, 3.7], [6.77, 5.12, 6.38], [4.02, 3.7, 10.2], [6.29, 2.86, 8.48], [4.64, 0.38, 3.76], [8.15, 5.79, 1.57], [7.61, 1.22, 3.8], [4.82, 7.04, 6.79], [10.39, 0.86, 5.13], [9.45, 10.47, 9.32], [1.81, 7.02, 0.86], [5.2, 8.39, 2.44], [6.0, 8.59, 9.31], [8.34, 2.65, 1.29], [2.27, 9.24, 0.3], [3.84, 10.04, 5.39], [3.75, 10.5, 7.64], [10.29, 4.04, 3.66], [0.05, 9.29, 5.96], [8.97, 3.33, 5.39], [7.33, 9.64, 6.64], [5.98, 2.21, 5.86], [6.82, 3.99, 3.56], [0.99, 3.18, 9.16], [1.67, 3.69, 0.94], [5.99, 10.67, 8.24], [0.32, 6.4, 6.77], [8.64, 7.63, 6.88], [3.46, 6.61, 10.24], [9.83, 7.01, 2.55], [0.72, 5.43, 4.67], [9.55, 10.87, 1.2], [6.06, 5.7, 9.12], [2.66, 5.13, 3.62], [2.71, 0.81, 1.52], [9.7, 4.48, 10.44], [1.94, 9.26, 8.67], [5.63, 8.68, 5.39], [7.51, 6.93, 4.18], [10.99, 6.51, 10.47], [2.48, 8.4, 4.64], [6.68, 10.14, 1.89], [0.77, 10.27, 3.1], [4.54, 8.48, 0.07], [0.01, 2.06, 2.57], [4.31, 4.39, 5.01], [0.18, 1.46, 10.65], [1.2, 0.73, 7.6], [1.62, 6.91, 8.73], [3.16, 7.2, 2.83], [4.2, 3.11, 2.3], [3.6, 2.54, 7.47], [10.88, 3.26, 6.96]]}}, "density": {"method": "It's an input.", "g_per_cm3": 2.54}, "pressure": {"method": "The static pressure at that density, in r²SCAN+rVV10 by our DFT code.", "known_error": "It was within 1.5 GPa of VASP's in 19 films. It depends on the quench, and isn't a prediction of a deposited film's stress.", "gpa": 2.7}, "thermal_conductivity": {"method": "Calculated by the harmonic theory of Allen and Feldman, in r²SCAN+rVV10 without spin, by our plane-wave PAW DFT code. That relaxed the cell's atoms again at its volume, to 0.003 eV/Å, and found its force constants by perturbation theory, at 500 eV and the k-point (¼, ¼, ¼). They were interpolated to 4×4×4 wavevectors, with the long-ranged forces of the Born charges. A mode's diffusivity sums its couplings to the others by the heat flux, and we gave that sum's delta function a Gaussian's standard deviation of 1.6 meV, which is four spacings of the lower half of the modes. The modes have Bose–Einstein statistics, and the structure is frozen at every temperature. Anharmonicity, the long free paths of sound waves, any electrons' heat and a film's interfaces are left out.", "known_error": "It failed its check, and can read far too low. For 17 films of silicon nitride, silicon and carbon at room temperature, it gave a median 0.7 of the measured value, and 0.4 to 1.0 for eight in ten. It told them apart no better than one constant does. Hydrogenated silicon came out at a third of the measured value, and a bulk diamond-like carbon at under a tenth. Three carbon films read 0.8 to 1.5 at room temperature, and 0.4 to 0.9 at 100 K.", "cautions": ["Some of these results are doubtful; see the notes after them."], "at_300_k_w_per_m_k": 0.853, "along_x_y_and_z_at_300_k_w_per_m_k": [0.817, 0.882, 0.859], "by_temperature_w_per_m_k": {"100 K": 0.373, "150 K": 0.556, "200 K": 0.688, "250 K": 0.783, "300 K": 0.853, "400 K": 0.946, "500 K": 1.0, "600 K": 1.04}, "notes_on_the_results": {"cautions": ["In this cell, halving or doubling the Gaussian changes the value at 100 K by 11%."]}}, "dielectric_response": {"method": "Perturbation theory in r²SCAN+rVV10 by our DFT code, on a shifted 2×2×2 mesh, with the ions' part from the harmonic modes at Γ. One soft mode can dominate that part in a cell.", "known_error": "These weren't checked against measurements, and defect levels in a quenched cell's gap can inflate them. In 16 cells the electronic constant was a median 7% above that of a method in VASP, and the static one 11%.", "electronic_dielectric_constant": 6.55, "static_dielectric_constant": 12.6, "mean_born_charges_e": {"H": -0.5, "N": -2.82, "Si": 2.24}}, "run_times": ["r²SCAN+rVV10 relaxation, perturbation theory with a field and Allen–Feldman sums in our DFT code (115 atoms): 713 s on 16 vCPUs (AMD EPYC)."]}